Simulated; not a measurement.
{"formula": "Y2Ni3RuGe4", "space_group": "P-4m2", "property": "orbital make-up of the electronic states", "method": {"name": "r²SCAN, with Löwdin's projections of the states", "program": "our DFT code", "known_error": "In our tests on 61 crystals, our DFT code and VASP agreed within 0.05 eV on a centre and 1 point on a share nine times in ten, but another choice of orbitals often changes a share by 10 to 60% of itself, and typically moves a centre by 0.1 eV, or by 0.3 for an early metal's d and 0.7 for a metal's p."}, "notes": ["Our DFT code projects the states on free atoms' orbitals, made orthogonal by Löwdin's method, and our own script averages over energy, so counts and shares are approximate.", "A shell's centre is the mean energy of the middle 80% of its filled states, over all its element's atoms, and its marks are the means around their 10% and 90% points. Its count includes its share of the bonds, so a formally empty shell has one too.", "Energies are from the Fermi level, and states are counted down to −12 eV, or −17 for Y 4d, Ge 4s and Ge 4p. A shell may have gaps between its marks, so its centre is a mean and needn't be a level. Weight in a distant band can pull a mark far out, and the centre too.", "Densities of states are of both spins, and are converged to about 5%, except beside narrow peaks and in dips. Those at the Fermi level are averaged over about 0.1 eV, so beside a steep edge they take in its tail.", "The rest of the states lies in shells that aren't named, such as most elements' outer s, or in no orbital, as between the atoms. Most metals' empty p shells aren't projected on, so their neighbours' counts and shares take in part of that weight.", "The d shell of Y is wide enough to take in part of the neighbours' states, so its weight in the filled states and at the Fermi level can be too high."], "structure": {"cell": {"a": 4.046, "c": 9.831}, "sites": [["Y", "2g", 0, 0.5, 0.258], ["Ni", "1a", 0, 0, 0], ["Ni", "2g", 0, 0.5, 0.6249], ["Ru", "1b", 0.5, 0.5, 0], ["Ge", "1c", 0.5, 0.5, 0.5], ["Ge", "1d", 0, 0, 0.5], ["Ge", "2g", 0, 0.5, 0.8634]], "relaxed_in": "r²SCAN", "starting_structure": "a calculated one from the Alexandria database"}, "values": {"filled_shells": {"Y 4d": {"electrons_per_atom": 2.1, "centre_eV": -2.91, "lower_mark_eV": -8.4, "upper_mark_eV": -0.5}, "Ni 3d": {"electrons_per_atom": 8.9, "centre_eV": -2.3, "lower_mark_eV": -3.8, "upper_mark_eV": -1.2}, "Ru 4d": {"electrons_per_atom": 7.5, "centre_eV": -2.51, "lower_mark_eV": -4.9, "upper_mark_eV": -0.9}, "Ge 4s": {"electrons_per_atom": 1.4, "centre_eV": -9.35, "lower_mark_eV": -11.4, "upper_mark_eV": -4.8}, "Ge 4p": {"electrons_per_atom": 3.0, "centre_eV": -3.71, "lower_mark_eV": -6.7, "upper_mark_eV": -1.0}}, "states_at_the_fermi_level_per_eV_per_atom": 0.34, "mean_states_per_eV_per_atom_in_ranges_from_the_fermi_level": {"−1.5 to 0 eV": 0.7, "−0.3 to 0 eV": 0.33, "0 to 0.3 eV": 0.42, "0 to 1.5 eV": 0.44}, "shares_at_the_fermi_level_percent": {"Y 4d": 27, "Ni 3d": 26, "Ge 4p": 22, "Ru 4d": 15, "Ge 4s": 4, "the rest": 6}, "states_at_the_fermi_level_per_eV_per_atom_of_its_element": {"Y 4d": 0.47, "Ni 3d": 0.3, "Ru 4d": 0.52, "Ge 4s": 0.031, "Ge 4p": 0.19}}, "ground_state": {"method": "r²SCAN", "program": "our DFT code", "energy_above_hull_meV_per_atom": 0, "magnetic_order": "none"}, "notes_on_the_results": {"notes": ["Within 1.5 eV of the Fermi level the density of states, per eV and atom and averaged over about 0.1 eV, is highest (1.23) at −1.35 eV. It stays above half of that from −2.78 to −0.68 eV, which reaches beyond those 1.5 eV. Within 1.5 eV of the Fermi level it is lowest (0.32) at −0.15 eV."]}, "run_times": {"this_property": ["Our DFT code, r²SCAN single point with density of states (10 atoms, 324 k-points, 1,792-point k-mesh for the density of states): 33 s on 16 vCPUs (AMD EPYC)."]}}